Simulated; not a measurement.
{"formula": "Ni", "space_group": "P6_3/mmc", "property": "lattice thermal conductivity", "of": {"temperature_K": 300}, "method": {"name": "the phonons' Boltzmann equation with three-phonon, four-phonon and isotope scattering but none by electrons or spins, and wave-like tunnelling between branches, on forces from r²SCAN", "program": "The DFT code, phono3py 4.13 and FourPhonon 1.3, with our own scripts for the force constants", "known_error": "In our test on six metals, against the lattice's part in published calculations that have the electrons' scattering, three came within 15% and three were about 2 to 4 times too high, and four carbides and nitrides that we checked for their high values were 4 to 9 times too high."}, "notes": ["The conductivity is a mean over directions, for the perfect lattice as it is at 0 K, whether or not that survives to this temperature.", "The force constants were fitted to the forces in 76 randomly displaced supercells.", "The forces are those of the ferromagnetic state that was calculated, at 0 K. Heat that the spins carry is left out, and so is their scattering of phonons. That scattering would lower the lattice's part, above all where the spins are disordered.", "In r²SCAN the crystal has no gap, or one of under 0.1 eV. Heat that electrons carry, which is most of a good metal's, is left out, and so is their scattering of phonons. In our test, InAs, InSb and black phosphorus, whose calculated gaps are under 0.1 eV, came within 13% of their measured conductivities. Cu, TiC and θ-TaN came within 15% of the lattice's part in published calculations that have that scattering, but W was 4 times as high. Al was about 2 to 3.5 times as high as published even without it. TiN, HfN, TaC and NbC, which were checked for their high values, were 4 to 9 times as high as published lattice parts.", "The strongest bonds set the cubic forces' share, which says little of a loosely held atom.", "The carriers' medians are weighted by the heat that each mode carries, and that of the free path needn't be the product of the other two. These medians follow whichever modes still carry the heat, so more scattering can raise them.", "Branches are counted from the lowest at each wavevector.", "The phonons' mesh has 10,935 wavevectors, and a listed mode's share of the heat is that of all its equivalent wavevectors together. The modes nearest Γ also stand for the longer waves that the mesh misses, so their shares, and those of the lowest frequencies, depend on the mesh. The four-phonon rates are sampled at random, so the lifetime and share of a mode that is scattered mostly that way can be far off.", "The grains' walls are taken to scatter every phonon.", "The heat capacity and the diffusivity too are the vibrations' alone.", "The supercells' electrons are smeared by 0.2 eV, which weakens any anomaly that comes from the Fermi surface.", "Wavevectors q are in the reciprocal axes of the conventional cell.", "The remaining notes are on the crystal's structure and ground state.", "A real form can lie above another if it is made at high pressure or temperature. DFT can also misrank two forms, as r²SCAN puts rutile above anatase, and hcp Co above bcc.", "r²SCAN can give a metal moments that are too large, or that the real one lacks, and can choose the wrong order."], "values": {"conductivity_W_per_m_K": 20, "conductivity_by_axis_W_per_m_K": {"a": 23, "b": 23, "c": 16}, "isotopically_pure_conductivity_W_per_m_K": 23, "conductivity_in_100_nm_grains_W_per_m_K": 17, "lattice_thermal_diffusivity_mm2_per_s": 5.6, "isochoric_heat_capacity_MJ_per_m3_K": 3.63, "heat_carriers": {"median_free_path_nm": 13, "median_speed_km_per_s": 2.6, "median_lifetime_ps": 4.3, "percent_of_heat_capacity_that_carries_half_the_heat": 12}, "frequency_below_which_heat_is_carried_cm-1": {"50%": 159, "90%": 220}, "percent_of_heat_by_frequency_cm-1": {"0 to 25": 2, "25 to 50": 8, "50 to 75": 5, "75 to 100": 7, "100 to 125": 8, "125 to 150": 15, "150 to 175": 19, "175 to 200": 17, "200 to 225": 12, "225 to 250": 6, "over 250": 3}, "percent_of_heat_by_branch": {"1": 17, "2": 23, "3": 24, "4": 17, "5": 17, "6": 2}, "modes_that_carry_the_most_heat": [{"branch": 3, "at": "q = (1/27, 0, 0)", "equivalent_wavevectors": 6, "frequency_cm-1": 37, "speed_km_per_s": 6.2, "lifetime_ps": 48, "percent_of_heat": 1.8}, {"branch": 3, "at": "q = (1/27, 0, 1/15)", "equivalent_wavevectors": 12, "frequency_cm-1": 47, "speed_km_per_s": 5.8, "lifetime_ps": 30, "percent_of_heat": 1.6}, {"branch": 2, "at": "q = (1/27, 0, 1/15)", "equivalent_wavevectors": 12, "frequency_cm-1": 29, "speed_km_per_s": 3.7, "lifetime_ps": 38, "percent_of_heat": 0.8}, {"branch": 3, "at": "q = (0, 0, 1/15)", "equivalent_wavevectors": 2, "frequency_cm-1": 37, "speed_km_per_s": 6.6, "lifetime_ps": 55, "percent_of_heat": 0.8}, {"branch": 2, "at": "q = (1/27, 0, 0)", "equivalent_wavevectors": 6, "frequency_cm-1": 20, "speed_km_per_s": 3.3, "lifetime_ps": 62, "percent_of_heat": 0.6}, {"branch": 3, "at": "q = (1/27, 1/27, 1/15)", "equivalent_wavevectors": 12, "frequency_cm-1": 68, "speed_km_per_s": 5.7, "lifetime_ps": 13, "percent_of_heat": 0.6}, {"branch": 1, "at": "q = (1/27, 0, 1/15)", "equivalent_wavevectors": 12, "frequency_cm-1": 24, "speed_km_per_s": 3.1, "lifetime_ps": 36, "percent_of_heat": 0.6}, {"branch": 3, "at": "q = (1/27, 0, 2/15)", "equivalent_wavevectors": 12, "frequency_cm-1": 76, "speed_km_per_s": 6.0, "lifetime_ps": 12, "percent_of_heat": 0.5}], "heat_capacity_weighted_anharmonic_linewidth_percent_of_frequency": 0.98, "cubic_forces_at_classical_thermal_displacements_percent_of_harmonic": 18, "four_phonon_percent_of_heat_carrying_phonons_scattering": 17, "tunnelling_percent_of_conductivity": 0}, "measured": ["Measured on Ni (fcc, Fm-3m): thermal conductivity 0.9 W/(cm K) (298 K).", "Measured on Ni (Fm-3m): thermal conductivity 90.5 W/(m K) (298 K).", "Measured on Ni (Fm-3m): thermal conductivity 90.7 W/(m K) (300 K).", "Measured on Ni (fcc, Fm-3m): thermal conductivity 0.91 W/(cm K), or 91 W/(m K) (300 K).", "Measured on Ni (Fm-3m): thermal conductivity 90.7 W/(m K) (300 K, bulk).", "Measured on Ni (Fm-3m): thermal conductivity 0.9 W/(cm K), or 90 W/(m K) (at 273 or 293 K).", "Measured on Ni (fcc, Fm-3m): thermal conductivity 92.1 W/(m K).", "Measured on Ni (fcc, Fm-3m): thermal conductivity 0.91 W/(cm K) (298 K)."], "structure": {"cell": {"a": 2.446, "c": 4.071}, "sites": [["Ni", "2c", "1/3", "2/3", 0.25]], "relaxed_in": "r²SCAN", "starting_structure": "a calculated one from the Materials Project"}, "ground_state": {"method": "r²SCAN", "program": "dft", "energy_above_hull_meV_per_atom": 47, "magnetic_order": "ferromagnetic"}, "notes_on_the_results": {"notes": ["The conductivity would be 32% higher without four-phonon scattering, and 16% lower in the relaxation-time approximation.", "Our own correction for the longest sound waves, which phono3py's mesh samples poorly, gives 3% of the conductivity.", "A separate calculation of its harmonic spectrum, by frozen waves, found no imaginary mode at its own wavevectors.", "The remaining notes are on the crystal's structure and ground state.", "The crystal lies 47 meV per atom above another structure of this formula, a measured one (COD 9013024) in space group Fm-3m."]}, "run_times": {"this_property": ["Drawing of randomly displaced supercells: 1 s on 4 vCPUs (AMD EPYC).", "r²SCAN single point, 80 runs (spin-polarised): from 21 s (16 atoms, 90 k-points) to 3.6 min (32 atoms, 54 k-points) on 16 vCPUs, summing to 91 min.", "phono3py and FourPhonon, phonon Boltzmann transport with three-phonon scattering and randomly sampled four-phonon processes, after a fit of force constants to given forces (2 atoms, 10,935 three-phonon q-points): 6.7 min on 16 vCPUs (AMD EPYC).", "Together these used 26 vCPU-hours."]}}